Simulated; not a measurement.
{"formula": "Zn2P2S6", "space_group": "C2/m", "property": "relaxed structure and ground state", "method": {"name": "r²SCAN0", "program": "dft", "in_general": "The crystal is relaxed with density functional theory in a plane-wave PAW code, using r²SCAN0, a hybrid of r²SCAN with a quarter of exact exchange, with spin. DFT starts from a learned potential's guess (PET-MAD or PET-OMat) where that lies near the starting structure, and from the starting structure too where the guess goes far. A few collinear magnetic orders are tried wherever a moment survives, and the relaxation keeps the starting symmetry unless such an order lowers it. All this is at 0 K, for perfectly ordered crystals, without zero-point energy, spin–orbit coupling, a Hubbard U or long-range dispersion forces. Here r²SCAN relaxes each crystal first and searches its magnetic orders. r²SCAN0 then relaxes it again on a coarser k-mesh, and its energy is corrected to the usual mesh by the change that r²SCAN shows between the two. In HSE06, where we tested it, that leaves an error of about 2 meV per atom in an insulator, and up to 20 in a metal. Where both functionals give a crystal no moments and a gap of over 0.15 eV, and r²SCAN shows that the coarser mesh displaces its structure, that is corrected in the same way.", "caveats": ["Here k is in the reciprocal axes of the conventional cell. r²SCAN0 is meant for wide gaps. In our tests, those that it put under 5 eV were 0.8 eV too wide on average."]}, "notes": ["Its formula, as written here, counts as 2 formula units."], "values": {"volume_Å3_per_atom": 20.67, "density_g_per_cm3": 3.09, "formation_energy_eV_per_atom": -0.586, "band_gap_eV": 4.2, "least_direct_gap_eV": 4.62, "magnetic_order": "none"}, "structure": {"cell": {"a": 5.962, "b": 10.327, "c": 7.001, "beta": 106.41}, "sites": [["Zn", "4g", 0, 0.1671, 0], ["P", "4i", 0.4458, 0, 0.838], ["S", "4i", 0.2508, 0, 0.2368], ["S", "8j", 0.243, 0.336, 0.237]], "relaxed_in": "r²SCAN0", "starting_structure": "a calculated one from the Materials Project", "before_relaxation": {"space_group": "C2/m", "cell": {"a": 6.011, "b": 10.41, "c": 7.493, "beta": 105.37}, "sites": [["Zn", "4g", 0, 0.167, 0], ["P", "4i", 0.4493, 0, 0.847], ["S", "4i", 0.245, 0, 0.2236], ["S", "8j", 0.2384, 0.3355, 0.2238]]}}, "notes_on_the_results": {"notes": ["Relaxed Zn₂P₂S₆ (its formula unit is taken as ZnPS₃): space group C2/m, 10 atoms in the primitive cell, 20.67 Å³ per atom, 3.09 g/cm³", "Neighbours: Zn has 6 S at 2.56 Å [ZnS₆ octahedron, angles 85 to 96°]. P has 3 S at 2.02 Å and 1 P at 2.18 Å. S1 has 1 P at 2.02 Å and 2 Zn at 2.56 Å. S2 has 1 P at 2.02 Å and 2 Zn at 2.56 Å. The shortest Zn–Zn distance is 3.44 Å.", "The strongest bonds, judged by their lengths, form layers, and the shortest contact between those is S–S at 4.03 Å.", "Formation energy: −0.586 eV per atom, from hcp Zn (space group P6_3/mmc), black P (space group Cmce; measured enthalpies usually start from red P or else from white P, which lies higher) and orthorhombic S₈ (space group Fddd).", "Magnetism: no moments.", "r²SCAN had relaxed the crystal to 20.78 Å³ per atom.", "Band gap (r²SCAN0): 4.20 eV, indirect, from a point near k = (0.33, 1, −0.4) to Γ. The least direct gap is 4.62 eV, at a point near k = (0.27, 0.98, −0.32). On this structure r²SCAN's gap is 2.54 eV, and its least direct gap is 2.93 eV. Here k is in the reciprocal axes of the conventional cell. r²SCAN0 is meant for wide gaps. In our tests, those that it put under 5 eV were 0.8 eV too wide on average."]}, "run_times": {"this_calculation": ["r²SCAN single point, 3 runs (10 atoms): from 4 s (30 k-points) to 8 s (200 k-points) on 4 vCPUs (AMD EPYC), summing to 19 s.", "r²SCAN relaxation (10 atoms, 48 k-points, 9 steps): 12 s on 4 vCPUs (AMD EPYC).", "r²SCAN relaxation (10 atoms, 200 k-points, 2 steps): 6 s on 16 vCPUs (AMD EPYC).", "r²SCAN0 relaxation (10 atoms, 30 k-points, 6 steps): 30 s on 16 vCPUs (AMD EPYC).", "r²SCAN single point with band energies, 4 runs (10 atoms, 48 k-points): from 4 s (bands at 15 k-points) to 9 s (bands at 98 k-points) on 4 vCPUs (AMD EPYC), summing to 22 s.", "r²SCAN0 single point with band energies (10 atoms, 48 k-points, bands at 6 k-points): 14 s on 16 vCPUs (AMD EPYC).", "Together these used 17 vCPU-minutes."]}}